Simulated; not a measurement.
{"formula": "AmAtF", "space_group": "P4/nmm", "property": "electric field gradients and quadrupole couplings", "method": {"name": "r²SCAN+rVV10", "program": "dft", "known_error": "In our tests on 74 crystals, none a known magnet or with a U, 83 quadrupole couplings lay typically 10% from the measured ones, but small ones can be far off, and in four salts with nearly degenerate d orbitals Fe's Mössbauer splittings were mostly 1.6 to 3 times too large."}, "notes": ["The gradients are for atoms at rest. Vzz is the tensor's principal value of largest size.", "Spin–orbit coupling is left out, which can move the gradients at and beside Am and At. In our tests it moved some heavy elements' by next to nothing, and Bi's in Bi₂Se₃ by over half.", "We haven't compared a gradient at At with measurement, so the known error doesn't cover it.", "The gradients are those of the magnetic state, whose order, uneven filling of the orbitals or slight distortion can give a site a gradient or an asymmetry that the structure's symmetry forbids. Where it makes a site's atoms differ, the largest is given.", "The remaining notes are on the crystal's structure and ground state.", "Nearly all the compounds of Am and At from which the hull is built are copies of like elements' compounds, so a missing competing phase is likelier than usual.", "Spin–orbit coupling, left out unless a result names it, is strong in At. In our r²SCAN tests it raised four astatides' formation energies by 0.2 eV per At atom, lowered KAtF₄'s by as much, and narrowed the astatides' gaps by up to 0.9 eV.", "A partly filled 5f shell has several states in r²SCAN, and a calculation can end in one that is up to 0.1 eV per atom above the lowest, with another gap and another ranking of the magnetic orders. In our tests against measurement, r²SCAN bound trivalent americium too weakly, by about 0.8 eV for each Am atom, and tetravalent by 0.4. So it can make americium divalent where it really isn't.", "The ground state's moments on americium are the spins alone, without the orbital moments that spin–orbit coupling brings. In trivalent americium, the usual kind, the orbital moment cancels the spin, so americium may really have no moment.", "r²SCAN puts the filled 5f levels of americium too high and the empty ones too low, so the real gap may be much wider than r²SCAN's.", "The ground state's two gaps alone don't show whether spin–orbit coupling has inverted the bands.", "With spin–orbit coupling a gap in r²SCAN+rVV10 is usually too narrow, unless the bands are inverted, so it needn't be nearer the real one than the gap without.", "r²SCAN+rVV10 can choose the wrong magnetic order, or give one to a crystal that really has none."], "values": {"sites": {"Am": {"Vzz_1e21_V_per_m2": null}, "At": {"Vzz_1e21_V_per_m2": -4.05, "asymmetry": 0.01, "Vzz_axis": "along c"}, "F": {"Vzz_1e21_V_per_m2": -0.33, "asymmetry": 0.1}}}, "structure": {"origin_choice": 2, "cell": {"a": 4.239, "c": 9.155}, "sites": [["Am", "2c", 0.25, 0.25, 0.1511], ["At", "2c", 0.25, 0.25, 0.6676], ["F", "2a", 0.75, 0.25, 0]], "relaxed_in": "r²SCAN+rVV10", "starting_structure": "a guess, made by putting other elements into another crystal's structure, with its cell estimated from like compounds, by learned potentials and a fit to DFT's volumes"}, "ground_state": {"method": "r²SCAN+rVV10", "program": "dft", "energy_above_hull_meV_per_atom": 0, "magnetic_order": "antiferromagnetic"}, "notes_on_the_results": {"notes": ["In 10²¹ V/m², Vzz comes out as +16.3 (asymmetry 0.01) at Am. That isn't given as a value, since the f shell may be partly filled, and this calculation can't be relied on for which of its orbitals are filled.", "By Löwdin's projections, At's p orbital along the axis of Vzz holds 1.74 electrons, and the two across it 1.71 each on average. These counts move charge from anions to cations, so they compare only between sites with like neighbours, and to about 0.03 electron. In our tests an imbalance of under 0.2 electron followed the gradient poorly."]}, "run_times": {"this_property": ["r²SCAN+rVV10 single point with electric field gradients (12 atoms, 128 k-points, spin-polarised): 54 s on 16 vCPUs (Intel Xeon).", "r²SCAN+rVV10 single point (12 atoms, 128 k-points, spin-polarised): 43 s on 16 vCPUs (Intel Xeon).", "Together these used 26 vCPU-minutes."]}}